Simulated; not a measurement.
{"formula": "Rh2PtInB", "space_group": "P4/mmm", "property": "plasma frequency and Fermi velocity", "method": {"name": "r²SCAN", "program": "The DFT code and BoltzTraP2 26.3.1", "known_error": "In our tests on 28 metals, its plasma frequencies missed the measured ones by 13% in the median and were mostly too high, most of all in the magnets Fe and FeSn, at 1.7 and 2.6 times the measured."}, "notes": ["BoltzTraP2 interpolated the bands from 648 irreducible k-points. The sums over the Fermi surface are at 300 K, without spin–orbit coupling. The plasma frequency is Drude's, unscreened. All electrons are taken to have one mean free path λ, which isn't calculated. Correlations that make electrons heavier are left out."], "values": {"plasma_frequency_eV": 1.65, "rms_fermi_velocity_1e5_m_per_s": 3.89, "resistivity_times_mean_free_path_1e-16_ohm_m2": 70.9, "lowest_plasma_frequency_eV": 1.45, "highest_plasma_frequency_eV": 1.74, "resistivity_times_mean_free_path_along_best_axis_1e-16_ohm_m2": 62.2, "resistivity_times_mean_free_path_along_worst_axis_1e-16_ohm_m2": 98.0}, "structure": {"cell": {"a": 4.142, "c": 4.147}, "sites": [["Rh", "2e", 0, 0.5, 0.5], ["Pt", "1a", 0, 0, 0], ["In", "1c", 0.5, 0.5, 0], ["B", "1b", 0, 0, 0.5]], "relaxed_in": "r²SCAN", "starting_structure": "a calculated one from the Alexandria database"}, "ground_state": {"method": "r²SCAN", "program": "dft", "energy_above_hull_meV_per_atom": 28, "magnetic_order": "none"}, "notes_on_the_results": {"notes": ["The plasma frequency is 1.74 eV in the ab plane and 1.45 along c, with a root mean square of 1.65. On their own k-mesh, these sums have 0.098 states per eV and atom at the Fermi level.", "The resistivity times λ is 62.2 × 10⁻¹⁶ Ω m² in the ab plane and 98.0 along c, with a harmonic mean of 70.9."]}, "run_times": {"this_property": ["r²SCAN single point with band energies, 4 runs (5 atoms, 588 k-points): from 10 s (bands at 112 k-points) to 16 s (bands at 320 k-points) on 4 vCPUs (AMD EPYC), summing to 53 s.", "r²SCAN single point with band energies (5 atoms, 588 k-points, bands at 648 k-points): 7 s on 16 vCPUs (AMD EPYC).", "BoltzTraP2, band interpolation and Boltzmann transport, 3 runs (5 atoms, 4 bands): from 3 s (112 irreducible k-points) to 5 s (648 irreducible k-points) on 4 vCPUs (AMD EPYC), summing to 11 s.", "Together these used 6.1 vCPU-minutes."]}}